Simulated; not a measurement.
{"material": "amorphous Si₂₀Se₅₂S₂₈", "family": "chalcogenide glasses", "design": {"Ge": 0, "As": 0, "Sb": 0, "Si": 20, "Ga": 0, "chalcogens": {"Se": 65, "S": 35}}, "nominal_atomic_percent": {"Si": 20, "Se": 52.0, "S": 28.0}, "method": "A learned potential (a NEP fitted to r²SCAN-D3) cooled 16 melts of about 400 atoms from 1400 K at 0.5 K/ps in LAMMPS. The melts were cooled under 0.1 GPa, which was then released. The densities and neighbours are the potential's, at 300 K, over the 16 that stayed amorphous. The mean coordination counts an atom's neighbours, which lie within 1.18 times the sum of the covalent radii. The neighbours are counted in the same way. The rest are means over small cells, which the potential quenched faster. r²SCAN-D3 in the DFT code relaxed the atoms without spin, in a cell whose volume the potential had set, and HSE06 was run on the result. A gap lies between a cell's highest filled and lowest empty levels at Γ. The gap without tail states leaves about four orbitals per hundred atoms out of each band. The formation energy is from the elements' crystals, with no correction. The quench is many orders of magnitude faster than any real melt's, and the glass has no hydrogen or pores, so a deposited film may be denser or lighter. This composition may crystallise or unmix when it is really melted. In tests r²SCAN-D3 lowered the potential's resting cells by 20 to 75 meV/atom, so the potential's structures are approximate.", "check_against_measurements": {"summary": "This method's density was compared with 44 bulk chalcogenide glasses. It was 5% low on average and 12% low at worst, and a change between any two was off by 4.4% (root mean square). Between like glasses of one series it did no better than keeping the volume of an atom constant. The error follows the composition, for a reason that is unchecked. Ge–As–Se glasses with at most 25% Ge and at least 60% Se were 6 to 10% too light and GeS₂ 12%, while selenides with 33 to 40% Ge were within 2%, glasses with Ga within about 3%, and tellurides 0 to 5% too light. The number density is the same quantity over the known mean mass, so it has the same errors. No deposited film was compared, and nor was any gap, formation energy or coordination number.", "properties": {"density": {"bar": "met", "least_change_taken_as_resolved": "13%"}, "number density": {"bar": "met", "least_change_taken_as_resolved": "13%"}}}, "density_g_per_cm3": {"mean": 2.887, "standard_error": 0.01}, "atoms_per_nm3": {"mean": 31.239, "standard_error": 0.106}, "mean_coordination": {"mean": 2.405, "standard_error": 0.001}, "formation_energy_ev_per_atom": {"mean": -0.285, "standard_error": 0.006}, "r2scan_gap_ev": {"mean": 1.606, "standard_error": 0.07}, "r2scan_gap_without_tail_states_ev": {"mean": 2.137, "standard_error": 0.018}, "hse06_gap_ev": {"mean": 2.295, "standard_error": 0.068}, "hse06_gap_without_tail_states_ev": {"mean": 2.831, "standard_error": 0.019}, "each_glass_density_g_per_cm3": [2.92, 2.818, 2.895, 2.864, 2.905, 2.878, 2.941, 2.913, 2.934, 2.913, 2.807, 2.925, 2.86, 2.884, 2.881, 2.857], "neighbours": {"Si": {"Si": {"number": 0.02, "distance_angstrom": 2.593}, "S": {"number": 2.302, "distance_angstrom": 2.137}, "Se": {"number": 1.698, "distance_angstrom": 2.284}}, "S": {"Si": {"number": 1.644, "distance_angstrom": 2.137}, "S": {"number": 0.047, "distance_angstrom": 2.053}, "Se": {"number": 0.309, "distance_angstrom": 2.224}}, "Se": {"Si": {"number": 0.653, "distance_angstrom": 2.284}, "S": {"number": 0.166, "distance_angstrom": 2.224}, "Se": {"number": 1.182, "distance_angstrom": 2.364}}}, "small_cells": {"asked": 6, "relaxed": 6, "with_hse06": 6, "whose_relaxation_ended_early": 1, "with_crystalline_order": 0}, "run_times": ["a learned potential's quench at 0.5 K/ps in LAMMPS, 4 melts to a run, 4 runs (400 atoms): 5,448 to 5,831 s each on 4 vCPUs (AMD EPYC).", "a learned potential's quench of 6 small cells in LAMMPS (79 atoms): 218 s on 4 vCPUs (AMD EPYC).", "r²SCAN-D3 relaxation, 6 runs (79 to 81 atoms): 152 to 1,314 s each on 16 vCPUs (AMD EPYC, Intel Xeon).", "r²SCAN-D3 single point, 6 runs (79 to 81 atoms): 7 to 18 s each on 16 vCPUs (AMD EPYC, Intel Xeon).", "HSE06 single point, 6 runs (79 to 81 atoms): 20 to 51 s each on 16 vCPUs (AMD EPYC, Intel Xeon)."]}